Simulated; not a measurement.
{"material": "amorphous W₇₀B₃₀", "nominal_atomic_percent": {"B": 30, "W": 70}, "how_its_cells_were_made": "The learned potential PET-MAD-S 1.6 cooled 6 melts of about 100 atoms (starting temperature 4500 K) at 120 K/ps, with its pressure corrected to DFT's, to 45% of their starting temperature, and then to 300 K in a few ps. VASP, in r²SCAN at one k-point, without spin, then relaxed each glass's atoms and volume at 0 K. So fast a quench leaves more disorder than a real glass has, and the composition may really crystallise or unmix.", "cell": "Number 4 of 6. One cell's values scatter about the glass's.", "atoms_in_the_cell": {"B": 30, "W": 70}, "structure": {"method": "A learned potential's quench, relaxed in r²SCAN by VASP.", "cubic_cell_side_angstrom": 10.975, "positions_angstrom": {"B": [[1.63, 10.58, 10.95], [3.13, 5.83, 6.73], [0.92, 10.78, 7.58], [8.97, 3.47, 4.44], [10.4, 6.46, 3.86], [2.82, 3.76, 3.99], [0.13, 10.16, 0.98], [6.74, 8.96, 3.45], [8.12, 6.97, 1.45], [10.32, 4.73, 4.55], [10.78, 1.84, 10.17], [5.01, 4.05, 1.36], [5.86, 7.45, 8.52], [4.72, 0.46, 9.99], [3.91, 0.1, 5.2], [1.26, 4.86, 0.96], [8.58, 1.35, 8.11], [10.85, 4.23, 8.14], [4.36, 5.74, 10.23], [0.58, 3.31, 9.54], [7.18, 8.12, 5.02], [3.65, 0.99, 2.26], [2.86, 8.43, 1.44], [1.13, 10.3, 3.9], [4.32, 10.73, 6.98], [9.57, 5.34, 8.74], [2.91, 7.29, 2.87], [7.83, 10.19, 2.5], [6.89, 5.0, 6.58], [6.34, 4.51, 2.6]], "W": [[10.61, 2.48, 3.26], [4.27, 5.43, 3.3], [2.3, 9.79, 5.91], [0.46, 5.57, 9.9], [7.85, 1.64, 3.23], [4.47, 2.07, 8.46], [5.27, 9.35, 5.31], [2.5, 3.2, 1.86], [8.92, 8.07, 3.28], [0.8, 3.19, 5.52], [10.65, 3.43, 0.81], [2.13, 3.92, 7.82], [5.61, 10.97, 3.0], [6.9, 0.17, 7.21], [6.83, 3.95, 4.71], [4.95, 2.73, 3.17], [1.24, 8.35, 10.81], [10.55, 6.51, 1.35], [10.87, 1.91, 7.84], [2.86, 6.28, 0.91], [1.01, 8.45, 7.98], [9.95, 7.04, 7.29], [5.98, 4.0, 10.12], [8.24, 10.21, 9.45], [5.44, 6.43, 5.75], [9.65, 10.11, 7.3], [2.82, 10.24, 8.85], [8.61, 5.37, 10.88], [10.07, 10.71, 3.05], [8.76, 1.69, 5.8], [4.66, 1.99, 0.51], [3.0, 3.99, 10.32], [3.65, 10.37, 0.61], [8.49, 6.32, 5.37], [0.88, 8.41, 2.63], [6.68, 6.65, 3.39], [7.46, 5.84, 8.48], [0.88, 5.85, 6.03], [6.78, 2.98, 7.48], [0.11, 0.48, 5.48], [6.6, 10.47, 0.6], [2.62, 6.54, 8.94], [9.14, 4.17, 6.73], [9.64, 7.78, 9.64], [6.0, 5.98, 0.86], [4.97, 8.18, 2.18], [9.01, 3.2, 9.47], [5.53, 1.5, 5.48], [2.54, 1.32, 6.89], [8.76, 4.92, 2.72], [9.23, 9.09, 0.88], [10.81, 8.57, 5.2], [1.29, 5.27, 3.23], [1.38, 0.76, 1.86], [2.54, 1.5, 4.19], [7.33, 3.03, 1.09], [5.53, 9.74, 8.85], [10.83, 10.58, 9.7], [6.89, 1.44, 9.75], [8.04, 10.28, 4.85], [4.35, 8.0, 10.45], [7.07, 7.96, 10.43], [2.09, 1.59, 9.92], [4.0, 8.12, 7.36], [7.5, 8.36, 7.22], [9.31, 0.99, 0.7], [3.19, 9.8, 3.29], [4.86, 5.12, 8.04], [2.73, 7.33, 5.0], [4.01, 3.75, 5.83]]}}, "density": {"method": "The volume that VASP's r²SCAN gave after the learned potential's quench.", "known_error": "Against 31 measured amorphous metals it was 3% high on average, and its root-mean-square error in a change was 9%.", "g_per_cm3": 16.6}, "resistivity": {"method": "Calculated by the Kubo–Greenwood formula, in r²SCAN without spin, by our plane-wave PAW DFT code, at 500 eV on a shifted 3×3×3 mesh. The formula's delta function is broadened to a half-width of 0.1 eV at 1/e of its height. The conductivity is averaged over the axes. The structure is VASP's relaxed one, with no thermal motion, so the temperature enters only by the Fermi function. Spin–orbit coupling, localisation beyond the cell, and a real sample's impurities, voids and surfaces are left out.", "known_error": "It narrowly missed our bar on 93 measured amorphous metals with under 40% of Mn, Fe and Co. It was about 10% low on average, and the root-mean-square error of the logarithm was 26% (32% among films), against 53% for one constant. By a split made afterwards, the 71 that are based on transition metals give 21% against 28%, with 83% of clearly different pairs in the right order, where our bar is 85%. All ten that measure over 300 µΩ cm came out at 0.4 to 0.7 of that. Only one of the 93 held nitrogen, and none was a boride or phosphide of an early transition metal.", "cautions": ["Some of these results are doubtful; see the notes after them."], "at_300_k_microohm_cm": 169.0, "at_other_broadenings_microohm_cm": {"0.05 eV": 181.0, "0.2 eV": 158.0, "0.4 eV": 152.0}, "notes_on_the_results": {"cautions": ["In this cell, the program found no broadening at which the conductivity is level at 300 K.", "Among the checked alloys that were calculated at 100 to 200 µΩ cm, one constant did as well as this method (22%), so a small difference from another such alloy may not be real."]}}, "density_of_states": {"method": "Our sums over the same levels, in r²SCAN without spin, by our plane-wave PAW DFT code, each broadened by exp(−x²/s²) with s = 0.15 eV, and counting both spins.", "known_error": "It wasn't checked against measurements. A measured Sommerfeld coefficient is larger than the bare one, by the electrons' coupling to vibrations and spins.", "at_the_fermi_level_per_ev_and_atom": 0.46}, "run_times": ["r²SCAN ground state and Kubo–Greenwood sums in our DFT code (100 atoms): 173 s on 16 vCPUs (AMD EPYC)."]}